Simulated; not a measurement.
{"formula": "VS", "space_group": "P6_3/mmc", "property": "surface energy and band edges", "of": {"face": "(2 1 -3 0)", "termination": "S, with 2 V at 0.36 Å, S at 0.73 Å and S at 1.26 Å beneath it as cut"}, "method": {"name": "r²SCAN on a slab, with HSE06 for the band edges that are marked so", "program": "dft", "known_error": "Magnets with a gap are untested, and on ten faces of other crystals ionisation energies were on average 0.8 eV too low in r²SCAN and 0.4 eV off in HSE06, and up to 1.7 and 1.1 too low."}, "notes": ["The slab was started in the crystal's magnetic order, and no other was tried at the face.", "The band edges are the crystal's own, and leave out the face's states in the gap.", "The moments are sizes, for each element's outermost atoms, however deep those lie. Each is within a sphere whose radius is about 0.4 of its atom's shortest bond, so a change in that bond at the face changes the value by that alone.", "The cut breaks 22.1 V–S (2.49 to 2.52 Å) bonds per nm², for the two new faces together.", "The slab's atoms weren't shaken in DFT, so any distortion that orders the orbitals at the face may have been missed. In our tests with a U on six faces whose ions have a choice of orbitals, shaking lowered two surface energies, by 12 and 23%.", "The slab is bare and stoichiometric. A learned potential (PET-OMat) chose its cut and starting positions, from which r²SCAN relaxed it, with its middle held. A reconstruction may have been missed.", "The remaining notes are on the crystal's structure and ground state.", "A non-collinear magnetic order, of which none was calculated, may be lower.", "r²SCAN can choose the wrong magnetic order, or give one to a crystal that really has none."], "caution": "The crystal's structure or ground state is in some doubt; see the notes after the results.", "values": {"surface_energy_J_per_m2": 1.44, "ionisation_energy_eV": 4.72, "electron_affinity_eV": 3.52, "ionisation_energy_hse06_eV": 5.41, "electron_affinity_hse06_eV": 2.74, "gap_at_face_eV": 0.57, "filled_surface_states_above_valence_top_eV": 0.12, "empty_surface_states_below_conduction_bottom_eV": 0.52, "tensile_surface_stress_averaged_over_directions_N_per_m": 0.3, "outer_atoms_move_out_from_slab_middle_A": {"S": -0.04}, "moment_within_spheres_of_topmost_atoms_μB": {"V": 2.13}, "their_moment_within_spheres_in_the_crystal_μB": {"V": 2.22}}, "structure": {"cell": {"a": 3.518, "c": 5.848}, "sites": [["V", "2a", 0, 0, 0], ["S", "2c", "1/3", "2/3", 0.25]], "relaxed_in": "r²SCAN", "starting_structure": "a calculated one from the Materials Project", "slab": {"atoms": 80, "thickness_A": 23.1, "surface_cell": {"a": 5.85, "b": 9.3, "gamma": 90.0}}}, "ground_state": {"method": "r²SCAN", "program": "dft", "energy_above_hull_meV_per_atom": 0, "magnetic_order": "antiferromagnetic"}, "notes_on_the_results": {"notes": ["Another cut of this face gives 1.41 J/m².", "The remaining notes are on the crystal's structure and ground state.", "In its magnetic order, a distortion strains the crystal by up to 1.0% and shifts atoms by up to 0.09 Å, which is averaged out in the structure that is given.", "Without a U, the gap in r²SCAN of a compound with moments on an open d shell can be several times too narrow."]}, "run_times": {"this_property": ["The learned potential PET-OMat, first guess at the structure, which DFT may not use (16 atoms): 8 s on 4 vCPUs (AMD EPYC).", "The learned potential PET-OMat, screening and relaxations of candidate slabs, 4 runs: from 45 s (at most 96 atoms, 1 face) to 3.1 min (at most 96 atoms, 8 faces) on 16 vCPUs, summing to 9.6 min.", "r²SCAN relaxation in a fixed cell, 7 runs (spin-polarised, cell with vacuum): from 2.0 min (32 atoms, 9 k-points, 5 steps) to 20 min (80 atoms, 12 k-points, 3 steps) on 16 vCPUs (AMD EPYC), summing to 62 min.", "r²SCAN relaxation in a fixed cell (48 atoms, 6 k-points, spin-polarised, cell with vacuum, 6 steps): 15 min on 32 vCPUs (AMD EPYC).", "r²SCAN single point, 15 runs (spin-polarised): from 13 s (16 atoms, 160 k-points) to 15 min (80 atoms, 20 k-points, cell with vacuum) on 16 vCPUs (AMD EPYC), summing to 54 min.", "r²SCAN single point with band energies, 4 runs (spin-polarised, cell with vacuum): from 3.8 min (48 atoms, 25 k-points, bands at 29 k-points) to 29 min (80 atoms, 20 k-points, bands at 18 k-points) on 16 vCPUs (AMD EPYC), summing to 68 min.", "r²SCAN single point with band energies (16 atoms, 36 k-points, bands at 1 k-point, spin-polarised): 22 s on 4 vCPUs (AMD EPYC).", "HSE06 single point with band energies (16 atoms, 36 k-points, bands at 3 k-points, spin-polarised): 3.0 min on 16 vCPUs (Intel Xeon).", "HSE06 single point, 4 runs (spin-polarised, cell with vacuum): from 24 min (32 atoms, 9 k-points) to 72 min (48 atoms, 6 k-points) on 16 vCPUs (AMD EPYC), summing to 3.5 h.", "r²SCAN relaxation in a fixed cell, with its SCF unconverged (48 atoms, 6 k-points, spin-polarised, cell with vacuum): 4.5 min on 16 vCPUs (AMD EPYC).", "Together these used 118 vCPU-hours.", "These runs were for 4 cuts of its faces together."]}}